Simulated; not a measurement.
{"formula": "LaYPdSe3", "space_group": "P2_1/m", "property": "infrared spectrum", "method": {"name": "r²SCAN, from the harmonic vibrations at Γ and the Born charges", "program": "dft", "known_error": "In our tests of r²SCAN on 200 measured infrared and Raman lines of 41 crystals, half of the frequencies were within 1.6% and nine in ten within 7%, soft ones worst, but no intensity was compared with a measurement."}, "notes": ["By symmetry, the optical modes are 12Ag + 6Bg, seen in Raman spectra alone; and 5Au + 10Bu, seen in infrared spectra alone.", "Only a few kinds of bond are examined in naming a mode's motion, so it may also stretch others.", "The lines are at their harmonic, transverse frequencies, and a negative one is imaginary. Stability away from Γ wasn't calculated. Intensities are areas, averaged over directions and for a mole of the formula as it's written. A relative one has the largest as 100, and is null where symmetry forbids the line. Brackets give the direction of the field that is absorbed. Only the main shares of the kinetic energy are given."], "caution": "Some of these results are doubtful; see the notes after them.", "structure": {"cell": {"a": 8.107, "b": 4.063, "c": 9.229, "beta": 103.53}, "sites": [["La", "2e", 0.1932, 0.25, 0.2681], ["Y", "2e", 0.6827, 0.25, 0.1774], ["Pd", "2e", 0.0927, 0.25, 0.5966], ["Se", "2e", 0.0848, 0.25, 0.8708], ["Se", "2e", 0.5783, 0.25, 0.8491], ["Se", "2e", 0.7339, 0.25, 0.4862]], "relaxed_in": "r²SCAN", "starting_structure": "a calculated one from the Alexandria database"}, "values": {"infrared_active_lines": 15, "strongest_line_cm-1": null}, "ground_state": {"method": "r²SCAN", "program": "dft", "energy_above_hull_meV_per_atom": 29, "magnetic_order": "none"}, "notes_on_the_results": {"notes": ["In r²SCAN the least direct gap is only 0.22 eV, under our limit of 0.3 eV, below which the response to a field may not be converged. So the spectrum's numbers are only as calculated, and none but the number of lines counts as a value.", "The Born charges, as means over directions and each element's atoms, are 4.49 for La, 3.74 for Y, −0.77 for Pd and −2.49 for Se. A line's dipole needn't follow from the mean Born charges, since their principal values run from 2.65 to 4.45 for Y, from −1.09 to −0.43 for Pd and from −3.27 to −1.51 for Se.", "The lowest frequency is too near zero to tell whether the crystal would distort, since for such a vibration a real one under 20 cm⁻¹ can't be told from an imaginary one.", "The highest longitudinal wave lies at 232 cm⁻¹.", "The remaining notes are on the crystal's structure and ground state.", "In r²SCAN, a gap as narrow as this crystal's is often half the real one, or less."]}, "run_times": {"this_property": ["r²SCAN DFPT Γ-point phonons, permittivity and Born charges with their ground state (12 atoms, 144 k-points, further k-points of its own for the field's response): 2.5 min on 16 vCPUs (AMD EPYC).", "r²SCAN DFPT Γ-point phonons with their ground state (12 atoms, 540 k-points): 3.6 min on 16 vCPUs (AMD EPYC).", "Together these used 98 vCPU-minutes."]}}